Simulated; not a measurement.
{"material": "Co on AlN(0001)", "family": "contacts to nitride semiconductors", "design": {"semiconductor": "AlN", "face": "(0001)", "contact": "Co"}, "name": "Co on AlN(0001)", "semiconductor": "AlN", "semiconductor_face": "(0001)", "contact": "Co", "contact_structure": "hcp", "contact_space_group": "P6_3/mmc", "spin": "collinear, started from parallel moments", "terminating_element": null, "segregated_element": null, "method": "Periodic cells of alternating semiconductor and contact, each with two interfaces and its own orientation of the contact, which takes the strain. The learned potential PET-MAD chose each cell's endings and arrangement. Our DFT code then relaxed all but the semiconductor's middle in r²SCAN (PAW, 480 eV). A barrier joins r²SCAN's Fermi level to the bulk's HSE06 band edges through the electrostatic potential in that middle, with spin–orbit coupling in the valence edge. It is the named face's, and the interface energy is the mean of that face's and the opposite one's. The interface energy is against the bulk semiconductor and the strained contact, whose strain energy is r²SCAN's, at the chemical potentials given, which are in the middle of any range that is left free, and against the pure element for any added atoms. What any stress in that crystal adds to their difference is taken out. The comparison with measurements doesn't test that strain energy. The interface energy with no reservoir has each cell at the potentials that favour it least, of those that the two crystals allow. A relaxation has settled once its forces are under 0.12 eV/Å and the next step promises under 0.03 eV, or once they are under 0.35 eV/Å and two steps have gained under 0.03 eV.", "check_against_measurements": {"summary": "This method failed its comparison with measurements on such contacts. Against published electron barriers of 13 contacts on GaN and AlN, it was 1.16 eV off (root mean square), though studies of n-type and p-type layers differ by more than that among themselves. Within one study, the difference between two contacts was 1.00 eV off, which is worse than the 0.42 eV of predicting none. AlGaN₂, BN, most compounds and interface energies are unchecked. That comparison came before the search was made to favour stoichiometric faces, and a rerun of most of its cases was still worse than predicting none. The calculated gaps of GaN and AlN are 3.15 and 5.61 eV, against a measured 3.43 (Liu et al., MRS Proceedings) and 6.02 (Physical Review B 82, 075208, 2010). So these values are this method's, and aren't known to be a real contact's.", "properties": {}}, "notes": ["on this polar face the barrier is rough, as the potential's slope in the semiconductor's middle is followed in a straight line to the face", "every interface is clean and at 0 K; the search lets the outer 3 to 4 Å of each crystal mix, which for a reactive metal can take up most or all of the contact, as that may be only 11 Å thick", "the search is short and can miss the lowest arrangement, and the barriers have no image lowering or band bending", "the k-mesh is shifted to leave out the zone's centre, so states at a band's very edge aren't sampled; a negative barrier means that the Fermi level lies in the band, and its size is rough", "VASP supplied the band edges' small steps from the k-mesh to the true extrema, and the spin–orbit shift", "in choosing the cells, any more or less N than a stoichiometric face has was priced at whichever end of the semiconductor's range of chemical potentials favours it least", "the search could add or remove outer atoms, so the element that meets the contact needn't be the one that usually ends this face"], "electron_barrier_eV": 2.9, "hole_barrier_eV": 2.71, "hse06_band_gap_eV": 5.61, "interface_energy_J_per_m2": 2.64, "interface_energy_with_no_reservoir_J_per_m2": 2.64, "values_are": "means over the cells", "cells_without_a_result": 0, "barrier_standard_error_eV": 0.14, "barrier_standard_error_is": "from the 0.27 eV by which such a contact's cells usually scatter", "chemical_potentials_against_the_elements_eV": {"Al": -1.63, "N": -1.63, "Co": 0.0}, "cells": [{"contact_face": "(0001)", "contact_strains_percent": [-5.0, -5.0], "area_angstrom2": 33.4, "formula": "Al36Co56N36", "electron_barrier_eV": 2.96, "hole_barrier_eV": 2.65, "interface_energy_J_per_m2": 2.61, "rough_electron_barrier_at_the_opposite_face_eV": 2.82, "k_mesh": [6, 6, 1], "largest_force_eV_per_angstrom": 0.087, "relaxation_settled": true, "thickest_mixed_layer_angstrom": 0.0, "contact_atoms": 56, "contact_atoms_over_3.6_angstrom_from_the_semiconductors": 42, "structure_from_the_learned_potential": {"lattice_angstrom": [[6.212, 0.0, 0.0], [-3.106, 5.38, 0.0], [0.897, -2.59, 38.576]], "species": ["Co", "Co", "Co", "Co", "Co", "Co", "Co", "Co", "Co", "Co", "Co", "Co", "Co", "Co", "N", "N", "N", "N", "Al", "Al", "Al", "Al", "N", "N", "N", "N", "Al", "Al", "Al", "Al", "N", "N", "N", "N", "Al", "Al", "Al", "Al", "N", "N", "N", "N", "Al", "Al", "Al", "Al", "N", "N", "N", "N", "Al", "Al", "Al", "Al", "N", "N", "N", "N", "Al", "Al", "Al", "Al", "N", "N", "N", "N", "Al", "Al", "Al", "Al", "N", "N", "N", "N", "Al", "Al", "Al", "Al", "N", "N", "N", "N", "Al", "Al", "Al", "Al", "Co", "Co", "Co", "Co", "Co", "Co", "Co", "Co", "Co", "Co", "Co", "Co", "Co", "Co", "Co", "Co", "Co", "Co", "Co", "Co", "Co", "Co", "Co", "Co", "Co", "Co", "Co", "Co", "Co", "Co", "Co", "Co", "Co", "Co", "Co", "Co", "Co", "Co", "Co", "Co", "Co", "Co"], "cartesian_positions_angstrom": [[-2.429, 5.234, -14.061], [1.086, 2.172, -14.061], [2.888, 0.66, -14.059], [1.55, 4.482, -14.029], [3.327, 2.95, -14.008], [5.094, 1.406, -14.007], [-0.664, 3.71, -14.009], [0.196, 1.086, -12.091], [-1.044, 5.007, -12.091], [2.392, 1.973, -12.089], [0.682, 3.397, -12.052], [2.926, 4.272, -12.05], [4.15, 0.398, -12.048], [4.656, 2.688, -11.963], [1.557, 2.676, -10.31], [0.007, 0.003, -10.308], [3.098, -0.004, -10.309], [-1.551, 2.686, -10.052], [1.555, 4.478, -9.702], [3.109, 1.785, -9.65], [0.002, 1.792, -9.649], [-1.556, 4.479, -9.648], [1.553, 4.481, -7.808], [3.09, 1.784, -7.768], [0.015, 1.782, -7.768], [-1.552, 4.5, -7.767], [-1.553, 2.688, -7.189], [3.107, -0.001, -7.16], [1.552, 2.689, -7.16], [-0.001, -0.002, -7.16], [-0.004, -0.003, -5.276], [-1.553, 2.688, -5.291], [3.109, -0.003, -5.276], [1.553, 2.692, -5.276], [1.553, 4.482, -4.666], [3.108, 1.794, -4.675], [-1.553, 4.479, -4.675], [-0.002, 1.793, -4.675], [1.553, 4.483, -2.781], [3.106, 1.793, -2.781], [-1.553, 4.483, -2.781], [0.0, 1.793, -2.781], [0.0, 0.0, -2.193], [-1.553, 2.69, -2.193], [3.106, 0.0, -2.193], [1.553, 2.69, -2.193], [0.0, 0.0, -0.294], [-1.553, 2.69, -0.294], [3.106, 0.0, -0.294], [1.553, 2.69, -0.294], [1.553, 4.483, 0.294], [3.106, 1.793, 0.294], [-1.553, 4.483, 0.294], [0.0, 1.793, 0.294], [1.553, 4.483, 2.193], [3.106, 1.793, 2.193], [-1.553, 4.483, 2.193], [0.0, 1.793, 2.193], [0.0, 0.0, 2.781], [-1.553, 2.69, 2.781], [3.106, 0.0, 2.781], [1.553, 2.69, 2.781], [0.0, 0.0, 4.684], [-1.553, 2.69, 4.683], [3.105, -0.0, 4.684], [1.554, 2.689, 4.684], [1.553, 4.483, 5.268], [3.107, 1.793, 5.27], [-1.554, 4.482, 5.27], [-0.0, 1.794, 5.269], [1.554, 4.484, 7.171], [0.0, 1.797, 7.176], [3.109, 1.793, 7.176], [-1.554, 4.482, 7.177], [1.556, 2.692, 7.755], [0.0, 5.378, 7.756], [6.21, 0.003, 7.756], [4.66, 2.69, 7.76], [1.561, 2.69, 9.661], [6.206, 0.008, 9.662], [-0.005, 5.371, 9.663], [4.658, 2.689, 9.684], [0.011, 1.805, 10.304], [-1.571, 4.487, 10.304], [3.108, 1.777, 10.304], [1.552, 4.482, 10.308], [4.666, 2.666, 12.529], [0.672, 3.443, 12.634], [2.885, 4.199, 12.637], [4.23, 0.357, 12.639], [0.242, 1.126, 12.693], [-1.105, 4.983, 12.696], [2.439, 1.887, 12.697], [-0.227, 2.405, 14.57], [-1.983, 3.938, 14.574], [3.78, 1.651, 14.575], [5.546, 0.096, 14.599], [1.999, 3.185, 14.6], [0.237, 4.712, 14.601], [1.558, 0.871, 14.643], [2.449, 1.897, 16.603], [4.666, 2.663, 16.586], [2.894, 4.201, 16.594], [4.22, 0.359, 16.594], [0.672, 3.428, 16.594], [-1.101, 4.965, 16.603], [0.225, 1.126, 16.602], [2.003, 3.175, 18.581], [-1.991, 3.942, 18.58], [5.552, 0.1, 18.581], [3.779, 1.638, 18.58], [0.229, 4.711, 18.581], [1.559, 0.869, 18.584], [-0.216, 2.406, 18.58], [2.448, 1.893, 20.568], [4.666, 2.661, 20.565], [2.891, 4.199, 20.568], [4.223, 0.356, 20.568], [0.673, 3.43, 20.565], [-1.102, 4.967, 20.565], [0.229, 1.124, 20.568], [2.006, 3.174, 22.551], [-1.99, 3.942, 22.549], [5.553, 0.099, 22.562], [3.777, 1.633, 22.55], [0.23, 4.71, 22.549], [1.558, 0.87, 22.55], [-0.215, 2.404, 22.549]]}, "structure_relaxed_in_r2scan": {"lattice_angstrom": [[6.212, 0.0, 0.0], [-3.106, 5.38, 0.0], [0.907, -2.577, 39.496]], "species": ["Co", "Co", "Co", "Co", "Co", "Co", "Co", "Co", "Co", "Co", "Co", "Co", "Co", "Co", "N", "N", "N", "N", "Al", "Al", "Al", "Al", "N", "N", "N", "N", "Al", "Al", "Al", "Al", "N", "N", "N", "N", "Al", "Al", "Al", "Al", "N", "N", "N", "N", "Al", "Al", "Al", "Al", "N", "N", "N", "N", "Al", "Al", "Al", "Al", "N", "N", "N", "N", "Al", "Al", "Al", "Al", "N", "N", "N", "N", "Al", "Al", "Al", "Al", "N", "N", "N", "N", "Al", "Al", "Al", "Al", "N", "N", "N", "N", "Al", "Al", "Al", "Al", "Co", "Co", "Co", "Co", "Co", "Co", "Co", "Co", "Co", "Co", "Co", "Co", "Co", "Co", "Co", "Co", "Co", "Co", "Co", "Co", "Co", "Co", "Co", "Co", "Co", "Co", "Co", "Co", "Co", "Co", "Co", "Co", "Co", "Co", "Co", "Co", "Co", "Co", "Co", "Co", "Co", "Co"], "cartesian_positions_angstrom": [[-2.47, 5.241, -14.389], [1.08, 2.194, -14.383], [2.88, 0.649, -14.385], [1.532, 4.491, -14.089], [3.323, 2.978, -14.313], [5.05, 1.418, -14.33], [-0.673, 3.692, -14.332], [0.158, 1.107, -12.438], [-1.076, 4.988, -12.442], [2.393, 1.984, -12.422], [0.672, 3.386, -12.083], [2.918, 4.297, -12.066], [4.101, 0.404, -12.083], [4.641, 2.692, -12.077], [1.553, 2.704, -10.274], [-0.009, -0.006, -10.265], [3.117, -0.006, -10.265], [-1.553, 2.69, -10.122], [1.552, 4.484, -9.638], [3.093, 1.793, -9.674], [0.007, 1.783, -9.675], [-1.547, 4.494, -9.671], [1.553, 4.483, -7.751], [3.094, 1.79, -7.766], [0.009, 1.786, -7.766], [-1.55, 4.494, -7.764], [-1.553, 2.69, -7.196], [3.103, 0.004, -7.164], [1.551, 2.685, -7.164], [0.005, 0.001, -7.165], [0.0, -0.001, -5.269], [-1.553, 2.69, -5.284], [3.107, 0.001, -5.268], [1.552, 2.69, -5.268], [1.553, 4.483, -4.678], [3.108, 1.795, -4.682], [-1.552, 4.481, -4.682], [-0.002, 1.794, -4.682], [1.553, 4.483, -2.781], [3.106, 1.793, -2.781], [-1.553, 4.483, -2.781], [0.0, 1.793, -2.781], [0.0, 0.0, -2.193], [-1.553, 2.69, -2.193], [3.106, 0.0, -2.193], [1.553, 2.69, -2.193], [0.0, 0.0, -0.294], [-1.553, 2.69, -0.294], [3.106, 0.0, -0.294], [1.553, 2.69, -0.294], [1.553, 4.483, 0.294], [3.106, 1.793, 0.294], [-1.553, 4.483, 0.294], [0.0, 1.793, 0.294], [1.553, 4.483, 2.193], [3.106, 1.793, 2.193], [-1.553, 4.483, 2.193], [0.0, 1.793, 2.193], [0.0, 0.0, 2.781], [-1.553, 2.69, 2.781], [3.106, 0.0, 2.781], [1.553, 2.69, 2.781], [-0.0, 0.0, 4.682], [-1.553, 2.69, 4.682], [3.106, -0.0, 4.682], [1.553, 2.69, 4.681], [1.553, 4.483, 5.269], [3.106, 1.793, 5.272], [-1.553, 4.483, 5.272], [0.0, 1.793, 5.272], [1.552, 4.483, 7.167], [0.0, 1.794, 7.174], [3.106, 1.792, 7.174], [-1.554, 4.483, 7.174], [1.554, 2.692, 7.763], [0.001, 5.378, 7.764], [6.21, -0.001, 7.763], [4.658, 2.69, 7.762], [1.556, 2.69, 9.666], [6.209, 0.003, 9.667], [-0.002, 5.377, 9.668], [4.659, 2.69, 9.668], [0.005, 1.801, 10.292], [-1.563, 4.483, 10.293], [3.11, 1.786, 10.293], [1.552, 4.483, 10.302], [4.657, 2.681, 12.52], [0.665, 3.444, 12.725], [2.886, 4.221, 12.724], [4.21, 0.376, 12.73], [0.226, 1.132, 12.776], [-1.104, 4.995, 12.781], [2.429, 1.914, 12.786], [-0.238, 2.423, 14.723], [-2.0, 3.944, 14.723], [3.776, 1.658, 14.736], [5.543, 0.105, 14.785], [1.983, 3.192, 14.789], [0.222, 4.73, 14.784], [1.546, 0.882, 14.833], [2.445, 1.91, 16.878], [4.656, 2.68, 16.886], [2.887, 4.217, 16.871], [4.209, 0.372, 16.872], [0.66, 3.444, 16.874], [-1.117, 4.975, 16.879], [0.208, 1.151, 16.877], [1.988, 3.19, 18.911], [-2.005, 3.956, 18.949], [5.541, 0.114, 18.928], [3.77, 1.653, 18.923], [0.216, 4.727, 18.931], [1.546, 0.882, 18.906], [-0.228, 2.423, 18.947], [2.436, 1.911, 20.985], [4.652, 2.678, 21.034], [2.873, 4.212, 21.018], [4.212, 0.38, 21.014], [0.664, 3.446, 21.028], [-1.111, 4.988, 21.029], [0.224, 1.136, 21.016], [2.008, 3.179, 23.101], [-2.0, 3.969, 23.065], [5.542, 0.118, 23.067], [3.752, 1.646, 23.098], [0.227, 4.723, 23.069], [1.553, 0.902, 23.105], [-0.231, 2.417, 23.065]]}}, {"contact_face": "(0001)", "contact_strains_percent": [-4.0, -4.0], "area_angstrom2": 58.5, "formula": "Al63Co95N63", "electron_barrier_eV": 2.97, "hole_barrier_eV": 2.63, "interface_energy_J_per_m2": 2.55, "rough_electron_barrier_at_the_opposite_face_eV": 2.77, "k_mesh": [4, 4, 1], "largest_force_eV_per_angstrom": 0.097, "relaxation_settled": true, "thickest_mixed_layer_angstrom": 0.0, "contact_atoms": 95, "contact_atoms_over_3.6_angstrom_from_the_semiconductors": 72, "structure_from_the_learned_potential": {"lattice_angstrom": [[-1.553, 8.069, 0.0], [-6.212, -5.38, 0.0], [0.48, 4.562, 38.442]], "species": ["Co", "Co", "Co", "Co", "Co", "Co", "Co", "Co", "Co", "Co", "Co", "Co", "Co", "Co", "Co", "Co", "Co", "Co", "Co", "Co", "Co", "Co", "Co", "N", "N", "N", "N", "N", "N", "N", "Al", "Al", "Al", "Al", "Al", "Al", "Al", "N", "N", "N", "N", "N", "N", "N", "Al", "Al", "Al", "Al", "Al", "Al", "Al", "N", "N", "N", "N", "N", "N", "N", "Al", "Al", "Al", "Al", "Al", "Al", "Al", "N", "N", "N", "N", "N", "N", "N", "Al", "Al", "Al", "Al", "Al", "Al", "Al", "N", "N", "N", "N", "N", "N", "N", "Al", "Al", "Al", "Al", "Al", "Al", "Al", "N", "N", "N", "N", "N", "N", "N", "Al", "Al", "Al", "Al", "Al", "Al", "Al", "N", "N", "N", "N", "N", "N", "N", "Al", "Al", "Al", "Al", "Al", "Al", "Al", "N", "N", "N", "N", "N", "N", "N", "Al", "Al", "Al", "Al", "Al", "Al", "Al", "N", "N", "N", "N", "N", "N", "N", "Al", "Al", "Al", "Al", "Al", "Al", "Al", "Co", "Co", "Co", "Co", "Co", "Co", "Co", "Co", "Co", "Co", "Co", "Co", "Co", "Co", "Co", "Co", "Co", "Co", "Co", "Co", "Co", "Co", "Co", "Co", "Co", "Co", "Co", "Co", "Co", "Co", "Co", "Co", "Co", "Co", "Co", "Co", "Co", "Co", "Co", "Co", "Co", "Co", "Co", "Co", "Co", "Co", "Co", "Co", "Co", "Co", "Co", "Co", "Co", "Co", "Co", "Co", "Co", "Co", "Co", "Co", "Co", "Co", "Co", "Co", "Co", "Co", "Co", "Co", "Co", "Co", "Co", "Co"], "cartesian_positions_angstrom": [[-5.92, 2.174, -14.001], [-5.119, 4.434, -13.985], [-6.71, -0.058, -13.992], [-5.924, -4.072, -13.974], [-4.347, 0.401, -13.969], [-2.817, -1.391, -13.965], [-2.028, 0.833, -13.959], [-5.148, -1.846, -13.962], [-3.572, 2.65, -13.961], [-1.236, 3.106, -13.954], [-2.028, 7.111, -13.963], [-2.795, 4.855, -13.95], [-6.175, 3.524, -12.131], [-5.437, -0.456, -12.08], [-2.232, 2.214, -12.072], [-3.088, 6.179, -12.071], [-4.607, 1.803, -12.041], [-3.908, -2.308, -12.032], [-0.677, 0.342, -12.006], [-6.999, 1.16, -12.008], [-3.071, -0.043, -11.955], [-3.748, 3.99, -11.886], [-6.226, -2.644, -11.869], [-6.228, 0.043, -10.337], [-1.484, 2.676, -10.321], [-3.133, 5.32, -10.315], [-4.616, 2.718, -10.274], [-4.717, -2.675, -10.255], [-1.558, 8.037, -10.198], [-3.104, -0.011, -10.044], [-1.544, 4.475, -9.76], [-6.18, 1.815, -9.666], [-3.072, 1.792, -9.661], [-4.68, -0.877, -9.653], [-4.709, 4.506, -9.648], [-1.56, -0.932, -9.648], [-6.215, -3.644, -9.609], [-1.551, 4.481, -7.84], [-6.198, 1.795, -7.788], [-4.672, 4.488, -7.78], [-3.094, 1.817, -7.772], [-4.685, -0.899, -7.766], [-1.541, -0.923, -7.759], [-6.212, -3.592, -7.751], [-3.106, -0.001, -7.193], [-6.226, -0.001, -7.173], [-3.098, 5.365, -7.171], [-1.551, 2.704, -7.164], [-4.652, 2.692, -7.161], [-1.552, 8.054, -7.158], [-4.666, -2.682, -7.148], [-4.657, -2.69, -5.27], [-6.22, 0.001, -5.285], [-3.106, 0.001, -5.293], [-4.66, 2.689, -5.279], [0.002, -0.003, -5.275], [-1.55, 2.696, -5.279], [-3.104, 5.368, -5.284], [-6.212, -3.588, -4.671], [-1.553, 4.483, -4.666], [-4.659, -0.892, -4.677], [-6.213, 1.792, -4.67], [-1.557, -0.9, -4.679], [-3.104, 1.791, -4.677], [-4.658, 4.48, -4.669], [-6.212, -3.586, -2.781], [-1.553, 4.483, -2.781], [-4.659, -0.897, -2.781], [-6.212, 1.793, -2.781], [-1.553, -0.897, -2.781], [-3.106, 1.793, -2.781], [-4.659, 4.483, -2.781], [-4.659, -2.69, -2.193], [-6.212, 0.0, -2.193], [-3.106, 0.0, -2.193], [-4.659, 2.69, -2.193], [0.0, 0.0, -2.193], [-1.553, 2.69, -2.193], [-3.106, 5.38, -2.193], [-4.659, -2.69, -0.294], [-6.212, 0.0, -0.294], [-3.106, 0.0, -0.294], [-4.659, 2.69, -0.294], [0.0, 0.0, -0.294], [-1.553, 2.69, -0.294], [-3.106, 5.38, -0.294], [-6.212, -3.586, 0.294], [-1.553, 4.483, 0.294], [-4.659, -0.897, 0.294], [-6.212, 1.793, 0.294], [-1.553, -0.897, 0.294], [-3.106, 1.793, 0.294], [-4.659, 4.483, 0.294], [-6.212, -3.586, 2.193], [-1.553, 4.483, 2.193], [-4.659, -0.897, 2.193], [-6.212, 1.793, 2.193], [-1.553, -0.897, 2.193], [-3.106, 1.793, 2.193], [-4.659, 4.483, 2.193], [-4.659, -2.69, 2.781], [-6.212, 0.0, 2.781], [-3.106, 0.0, 2.781], [-4.659, 2.69, 2.781], [0.0, 0.0, 2.781], [-1.553, 2.69, 2.781], [-3.106, 5.38, 2.781], [-4.658, -2.69, 4.684], [-6.212, 0.001, 4.684], [-3.105, 0.0, 4.684], [-4.659, 2.69, 4.684], [-0.0, -0.001, 4.684], [-1.553, 2.69, 4.684], [-3.107, 5.381, 4.684], [-6.212, -3.587, 5.267], [-1.554, 4.484, 5.267], [-4.658, -0.896, 5.267], [-6.212, 1.794, 5.269], [-1.553, -0.896, 5.272], [-3.106, 1.793, 5.269], [-4.658, 4.483, 5.269], [-4.657, -0.896, 7.171], [-6.212, -3.586, 7.172], [-1.553, 4.486, 7.171], [-6.21, 1.796, 7.176], [-4.658, 4.483, 7.176], [-3.108, 1.795, 7.176], [-1.553, -0.896, 7.18], [-4.66, -2.689, 7.75], [-1.552, 2.693, 7.75], [-6.21, 0.0, 7.749], [-4.659, 2.692, 7.758], [-3.106, 5.381, 7.762], [-3.106, 0.002, 7.761], [-6.211, -5.378, 7.761], [-1.552, 2.691, 9.655], [-4.662, -2.689, 9.656], [-6.213, -0.002, 9.655], [-7.761, 2.687, 9.671], [-3.107, 0.005, 9.672], [-3.112, 5.378, 9.674], [-4.66, 2.69, 9.683], [-4.673, 4.489, 10.3], [-6.211, 1.78, 10.3], [-3.096, 1.802, 10.301], [-6.21, -3.582, 10.304], [-1.555, -0.894, 10.31], [-1.552, 4.477, 10.306], [-4.668, -0.895, 10.306], [-4.654, 2.722, 12.498], [-4.67, -3.555, 12.6], [-2.318, 3.181, 12.603], [-5.421, 0.466, 12.603], [-6.208, -1.763, 12.622], [-3.877, 4.98, 12.651], [-6.999, 2.265, 12.653], [-3.087, 0.917, 12.66], [-1.549, 5.424, 12.671], [-0.784, 1.366, 12.674], [-3.865, -1.318, 12.676], [-1.548, -0.866, 12.74], [-4.909, 4.058, 14.521], [-3.371, 2.269, 14.526], [-5.69, 1.831, 14.524], [-6.466, -0.418, 14.568], [-1.035, 2.72, 14.569], [-4.914, -2.214, 14.569], [-2.577, 4.505, 14.577], [-5.69, -4.442, 14.578], [-4.149, 0.025, 14.583], [-2.585, -1.772, 14.631], [-1.802, 6.758, 14.63], [-1.816, 0.482, 14.633], [-5.436, 0.482, 16.558], [-4.649, -3.558, 16.557], [-6.977, 2.274, 16.57], [-1.548, 5.403, 16.577], [-2.328, 3.161, 16.558], [-6.208, -1.765, 16.564], [-0.77, 1.376, 16.578], [-1.549, -0.869, 16.596], [-3.879, 4.95, 16.569], [-4.656, 2.718, 16.539], [-3.11, 0.929, 16.571], [-3.883, -1.316, 16.578], [-6.466, -0.421, 18.541], [-5.689, -4.455, 18.544], [-1.806, 6.752, 18.549], [-2.586, 4.508, 18.541], [-3.364, 2.27, 18.536], [-1.033, 2.719, 18.54], [-1.81, 0.478, 18.551], [-2.587, -1.768, 18.549], [-4.915, 4.06, 18.534], [-5.689, 1.822, 18.537], [-4.14, 0.029, 18.542], [-4.916, -2.215, 18.541], [-5.432, 0.477, 20.518], [-4.654, -3.561, 20.514], [-6.984, 2.268, 20.519], [-1.549, 5.407, 20.518], [-2.326, 3.164, 20.516], [-6.21, -1.766, 20.518], [-0.772, 1.373, 20.519], [-1.548, -0.869, 20.523], [-3.879, 4.956, 20.516], [-4.656, 2.716, 20.515], [-3.102, 0.924, 20.519], [-3.88, -1.317, 20.517], [-6.47, -0.418, 22.493], [-5.693, -4.459, 22.51], [-1.81, 6.751, 22.495], [-2.584, 4.509, 22.484], [-3.358, 2.268, 22.49], [-1.031, 2.716, 22.492], [-1.806, 0.475, 22.499], [-2.585, -1.77, 22.489], [-4.914, 4.056, 22.487], [-5.693, 1.821, 22.499], [-4.139, 0.028, 22.483], [-4.918, -2.216, 22.484]]}, "structure_relaxed_in_r2scan": {"lattice_angstrom": [[-1.553, 8.069, 0.0], [-6.212, -5.38, 0.0], [0.509, 4.52, 39.228]], "species": ["Co", "Co", "Co", "Co", "Co", "Co", "Co", "Co", "Co", "Co", "Co", "Co", "Co", "Co", "Co", "Co", "Co", "Co", "Co", "Co", "Co", "Co", "Co", "N", "N", "N", "N", "N", "N", "N", "Al", "Al", "Al", "Al", "Al", "Al", "Al", "N", "N", "N", "N", "N", "N", "N", "Al", "Al", "Al", "Al", "Al", "Al", "Al", "N", "N", "N", "N", "N", "N", "N", "Al", "Al", "Al", "Al", "Al", "Al", "Al", "N", "N", "N", "N", "N", "N", "N", "Al", "Al", "Al", "Al", "Al", "Al", "Al", "N", "N", "N", "N", "N", "N", "N", "Al", "Al", "Al", "Al", "Al", "Al", "Al", "N", "N", "N", "N", "N", "N", "N", "Al", "Al", "Al", "Al", "Al", "Al", "Al", "N", "N", "N", "N", "N", "N", "N", "Al", "Al", "Al", "Al", "Al", "Al", "Al", "N", "N", "N", "N", "N", "N", "N", "Al", "Al", "Al", "Al", "Al", "Al", "Al", "N", "N", "N", "N", "N", "N", "N", "Al", "Al", "Al", "Al", "Al", "Al", "Al", "Co", "Co", "Co", "Co", "Co", "Co", "Co", "Co", "Co", "Co", "Co", "Co", "Co", "Co", "Co", "Co", "Co", "Co", "Co", "Co", "Co", "Co", "Co", "Co", "Co", "Co", "Co", "Co", "Co", "Co", "Co", "Co", "Co", "Co", "Co", "Co", "Co", "Co", "Co", "Co", "Co", "Co", "Co", "Co", "Co", "Co", "Co", "Co", "Co", "Co", "Co", "Co", "Co", "Co", "Co", "Co", "Co", "Co", "Co", "Co", "Co", "Co", "Co", "Co", "Co", "Co", "Co", "Co", "Co", "Co", "Co", "Co"], "cartesian_positions_angstrom": [[-5.947, 2.207, -14.126], [-5.141, 4.481, -14.12], [-6.738, -0.017, -14.13], [-5.961, -4.028, -14.119], [-4.384, 0.431, -14.141], [-2.83, -1.346, -14.125], [-2.068, 0.889, -14.134], [-5.163, -1.806, -14.118], [-3.612, 2.681, -14.123], [-1.276, 3.157, -14.134], [-2.059, 7.169, -14.123], [-2.81, 4.908, -14.115], [-6.205, 3.571, -12.244], [-5.512, -0.399, -12.19], [-2.221, 2.287, -12.196], [-3.104, 6.166, -12.178], [-4.612, 1.836, -12.143], [-3.934, -2.245, -12.141], [-0.744, 0.382, -12.13], [-7.009, 1.299, -12.047], [-3.099, -0.002, -12.075], [-3.839, 4.01, -12.048], [-6.207, -2.658, -12.041], [-6.216, 0.036, -10.303], [-1.518, 2.681, -10.305], [-3.128, 5.356, -10.299], [-4.627, 2.719, -10.226], [-4.7, -2.677, -10.224], [-1.544, 8.029, -10.222], [-3.106, -0.0, -10.087], [-1.548, 4.484, -9.749], [-6.174, 1.81, -9.639], [-3.081, 1.803, -9.654], [-4.678, -0.881, -9.649], [-4.691, 4.508, -9.64], [-1.557, -0.921, -9.647], [-6.217, -3.626, -9.637], [-1.552, 4.48, -7.807], [-6.201, 1.796, -7.75], [-4.665, 4.492, -7.751], [-3.096, 1.812, -7.748], [-4.677, -0.895, -7.745], [-1.543, -0.915, -7.745], [-6.213, -3.596, -7.749], [-3.104, 0.002, -7.191], [-6.224, -0.002, -7.172], [-3.097, 5.37, -7.171], [-1.548, 2.7, -7.171], [-4.65, 2.695, -7.162], [-1.553, 8.06, -7.161], [-4.666, -2.684, -7.162], [-4.659, -2.691, -5.266], [-6.217, 0.0, -5.272], [-3.108, -0.0, -5.28], [-4.657, 2.69, -5.266], [0.002, -0.001, -5.265], [-1.548, 2.697, -5.271], [-3.104, 5.374, -5.272], [-6.212, -3.586, -4.678], [-1.553, 4.484, -4.674], [-4.659, -0.895, -4.684], [-6.211, 1.792, -4.678], [-1.556, -0.897, -4.684], [-3.102, 1.792, -4.684], [-4.658, 4.482, -4.678], [-6.212, -3.586, -2.781], [-1.553, 4.483, -2.781], [-4.659, -0.897, -2.781], [-6.212, 1.793, -2.781], [-1.553, -0.897, -2.781], [-3.106, 1.793, -2.781], [-4.659, 4.483, -2.781], [-4.659, -2.69, -2.193], [-6.212, 0.0, -2.193], [-3.106, 0.0, -2.193], [-4.659, 2.69, -2.193], [0.0, 0.0, -2.193], [-1.553, 2.69, -2.193], [-3.106, 5.38, -2.193], [-4.659, -2.69, -0.294], [-6.212, 0.0, -0.294], [-3.106, 0.0, -0.294], [-4.659, 2.69, -0.294], [0.0, 0.0, -0.294], [-1.553, 2.69, -0.294], [-3.106, 5.38, -0.294], [-6.212, -3.586, 0.294], [-1.553, 4.483, 0.294], [-4.659, -0.897, 0.294], [-6.212, 1.793, 0.294], [-1.553, -0.897, 0.294], [-3.106, 1.793, 0.294], [-4.659, 4.483, 0.294], [-6.212, -3.586, 2.193], [-1.553, 4.483, 2.193], [-4.659, -0.897, 2.193], [-6.212, 1.793, 2.193], [-1.553, -0.897, 2.193], [-3.106, 1.793, 2.193], [-4.659, 4.483, 2.193], [-4.659, -2.69, 2.781], [-6.212, 0.0, 2.781], [-3.106, 0.0, 2.781], [-4.659, 2.69, 2.781], [0.0, 0.0, 2.781], [-1.553, 2.69, 2.781], [-3.106, 5.38, 2.781], [-4.659, -2.69, 4.681], [-6.212, -0.0, 4.681], [-3.106, -0.0, 4.68], [-4.659, 2.69, 4.681], [-0.0, -0.0, 4.68], [-1.553, 2.69, 4.681], [-3.106, 5.38, 4.68], [-6.212, -3.587, 5.272], [-1.553, 4.484, 5.272], [-4.658, -0.897, 5.272], [-6.212, 1.793, 5.271], [-1.553, -0.897, 5.272], [-3.105, 1.792, 5.272], [-4.659, 4.484, 5.271], [-4.657, -0.898, 7.172], [-6.214, -3.587, 7.172], [-1.553, 4.485, 7.173], [-6.212, 1.793, 7.172], [-4.659, 4.484, 7.172], [-3.105, 1.793, 7.172], [-1.553, -0.897, 7.171], [-4.661, -2.692, 7.762], [-1.553, 2.692, 7.763], [-6.209, -0.001, 7.761], [-4.659, 2.69, 7.755], [-3.106, 5.382, 7.767], [-3.104, -0.001, 7.766], [-6.214, -5.381, 7.766], [-1.552, 2.694, 9.668], [-4.664, -2.692, 9.666], [-6.208, -0.004, 9.666], [-7.764, 2.686, 9.669], [-3.103, 0.001, 9.669], [-3.11, 5.381, 9.67], [-4.658, 2.69, 9.658], [-4.667, 4.48, 10.279], [-6.206, 1.787, 10.28], [-3.104, 1.8, 10.281], [-6.212, -3.591, 10.301], [-1.553, -0.897, 10.318], [-1.555, 4.485, 10.301], [-4.656, -0.896, 10.299], [-4.648, 2.72, 12.55], [-4.657, -3.546, 12.677], [-2.311, 3.169, 12.687], [-5.429, 0.469, 12.676], [-6.205, -1.764, 12.707], [-3.864, 4.982, 12.719], [-7.002, 2.27, 12.713], [-3.083, 0.911, 12.725], [-1.549, 5.415, 12.743], [-0.772, 1.37, 12.756], [-3.866, -1.312, 12.745], [-1.544, -0.863, 12.811], [-4.909, 4.056, 14.674], [-3.365, 2.279, 14.677], [-5.677, 1.83, 14.668], [-6.455, -0.415, 14.719], [-1.031, 2.728, 14.729], [-4.913, -2.217, 14.721], [-2.574, 4.52, 14.732], [-5.686, -4.447, 14.729], [-4.137, 0.024, 14.733], [-2.579, -1.772, 14.783], [-1.794, 6.765, 14.787], [-1.814, 0.483, 14.794], [-5.431, 0.484, 16.837], [-4.645, -3.554, 16.835], [-6.974, 2.275, 16.843], [-1.546, 5.404, 16.854], [-2.326, 3.162, 16.84], [-6.203, -1.761, 16.84], [-0.763, 1.375, 16.851], [-1.545, -0.868, 16.873], [-3.876, 4.958, 16.848], [-4.65, 2.719, 16.828], [-3.103, 0.931, 16.852], [-3.876, -1.31, 16.853], [-6.463, -0.415, 18.873], [-5.69, -4.452, 18.875], [-1.805, 6.758, 18.862], [-2.584, 4.517, 18.866], [-3.363, 2.276, 18.874], [-1.033, 2.726, 18.856], [-1.811, 0.484, 18.869], [-2.589, -1.765, 18.882], [-4.915, 4.062, 18.855], [-5.687, 1.824, 18.863], [-4.14, 0.03, 18.867], [-4.916, -2.214, 18.862], [-5.429, 0.481, 20.982], [-4.653, -3.551, 20.963], [-6.983, 2.27, 20.967], [-1.552, 5.416, 20.972], [-2.321, 3.168, 20.971], [-6.208, -1.762, 20.97], [-0.775, 1.378, 20.964], [-1.548, -0.864, 20.968], [-3.882, 4.958, 20.974], [-4.656, 2.722, 20.973], [-3.104, 0.925, 20.986], [-3.882, -1.311, 20.984], [-6.464, -0.422, 22.983], [-5.69, -4.451, 22.946], [-1.802, 6.756, 23.013], [-2.582, 4.515, 22.979], [-3.363, 2.275, 22.99], [-1.032, 2.716, 23.014], [-1.804, 0.481, 22.999], [-2.579, -1.757, 22.986], [-4.916, 4.07, 23.012], [-5.69, 1.827, 22.994], [-4.137, 0.03, 23.041], [-4.914, -2.214, 23.002]]}}, {"contact_face": "(10-10)", "contact_strains_percent": [2.2, -4.0], "area_angstrom2": 58.5, "formula": "Al63Co72N63", "electron_barrier_eV": 2.91, "hole_barrier_eV": 2.7, "interface_energy_J_per_m2": 2.71, "rough_electron_barrier_at_the_opposite_face_eV": 2.94, "k_mesh": [4, 4, 1], "largest_force_eV_per_angstrom": 0.099, "relaxation_settled": true, "thickest_mixed_layer_angstrom": 0.0, "contact_atoms": 72, "contact_atoms_over_3.6_angstrom_from_the_semiconductors": 48, "structure_from_the_learned_potential": {"lattice_angstrom": [[-1.553, 8.069, 0.0], [-6.212, -5.38, 0.0], [0.777, 3.271, 35.122]], "species": ["Co", "Co", "Co", "Co", "Co", "Co", "Co", "Co", "Co", "Co", "Co", "Co", "Co", "Co", "Co", "Co", "Co", "Co", "Co", "Co", "Co", "Co", "Co", "Co", "N", "N", "N", "N", "N", "N", "N", "Al", "Al", "Al", "Al", "Al", "Al", "Al", "N", "N", "N", "N", "N", "N", "N", "Al", "Al", "Al", "Al", "Al", "Al", "Al", "N", "N", "N", "N", "N", "N", "N", "Al", "Al", "Al", "Al", "Al", "Al", "Al", "N", "N", "N", "N", "N", "N", "N", "Al", "Al", "Al", "Al", "Al", "Al", "Al", "N", "N", "N", "N", "N", "N", "N", "Al", "Al", "Al", "Al", "Al", "Al", "Al", "N", "N", "N", "N", "N", "N", "N", "Al", "Al", "Al", "Al", "Al", "Al", "Al", "N", "N", "N", "N", "N", "N", "N", "Al", "Al", "Al", "Al", "Al", "Al", "Al", "N", "N", "N", "N", "N", "N", "N", "Al", "Al", "Al", "Al", "Al", "Al", "Al", "N", "N", "N", "N", "N", "N", "N", "Al", "Al", "Al", "Al", "Al", "Al", "Al", "Co", "Co", "Co", "Co", "Co", "Co", "Co", "Co", "Co", "Co", "Co", "Co", "Co", "Co", "Co", "Co", "Co", "Co", "Co", "Co", "Co", "Co", "Co", "Co", "Co", "Co", "Co", "Co", "Co", "Co", "Co", "Co", "Co", "Co", "Co", "Co", "Co", "Co", "Co", "Co", "Co", "Co", "Co", "Co", "Co", "Co", "Co", "Co"], "cartesian_positions_angstrom": [[-3.903, 3.562, -14.638], [-2.32, 1.761, -14.618], [-3.916, -2.701, -14.608], [-0.76, -0.034, -14.584], [-6.992, 0.862, -14.467], [-5.445, -0.918, -14.467], [-4.688, 1.296, -13.949], [-3.112, 5.834, -13.948], [-1.535, 4.024, -13.942], [-6.226, 3.102, -13.924], [-3.115, -0.496, -13.927], [-6.211, -3.163, -13.897], [-4.672, 4.481, -12.641], [-3.092, 2.669, -12.63], [-1.55, 0.853, -12.587], [-4.719, -1.904, -12.329], [-1.521, 7.23, -12.33], [-6.22, -0.02, -12.189], [-2.416, 4.902, -11.998], [-3.825, 0.439, -11.981], [-5.246, 2.32, -11.953], [-0.949, 3.039, -11.9], [-2.378, -1.404, -11.818], [-5.398, -4.075, -11.769], [-4.707, -2.739, -10.376], [-7.695, 2.723, -10.332], [-3.084, -0.079, -10.272], [-3.123, 5.442, -10.271], [-6.223, -0.0, -10.207], [-4.664, 2.665, -10.15], [-1.55, 2.711, -10.104], [-4.665, 4.476, -9.73], [-4.692, -0.932, -9.725], [-3.096, 1.779, -9.702], [-1.47, -0.839, -9.648], [-6.205, 1.768, -9.636], [-1.549, 4.507, -9.63], [-6.247, -3.57, -9.585], [-4.66, 4.499, -7.814], [-4.66, -0.919, -7.811], [-3.105, 1.774, -7.789], [-1.534, -0.878, -7.782], [-6.226, 1.786, -7.749], [-1.566, 4.497, -7.746], [-6.2, -3.598, -7.731], [-4.657, 2.693, -7.2], [-3.115, -0.006, -7.185], [-3.116, 5.388, -7.171], [-1.567, 2.689, -7.171], [-6.207, -0.009, -7.167], [-4.645, -2.69, -7.16], [-7.754, 2.684, -7.129], [-4.655, -2.691, -5.275], [-6.206, -0.005, -5.276], [-3.108, -0.005, -5.288], [-4.656, 2.693, -5.293], [-0.001, -0.003, -5.256], [-1.556, 2.688, -5.279], [-3.112, 5.383, -5.28], [-6.214, -3.584, -4.674], [-1.554, 4.483, -4.68], [-4.657, -0.899, -4.672], [-6.205, 1.791, -4.677], [-1.558, -0.898, -4.671], [-3.109, 1.792, -4.682], [-4.658, 4.479, -4.675], [-6.212, -3.586, -2.781], [-1.553, 4.483, -2.781], [-4.659, -0.897, -2.781], [-6.212, 1.793, -2.781], [-1.553, -0.897, -2.781], [-3.106, 1.793, -2.781], [-4.659, 4.483, -2.781], [-4.659, -2.69, -2.193], [-6.212, 0.0, -2.193], [-3.106, 0.0, -2.193], [-4.659, 2.69, -2.193], [0.0, 0.0, -2.193], [-1.553, 2.69, -2.193], [-3.106, 5.38, -2.193], [-4.659, -2.69, -0.294], [-6.212, 0.0, -0.294], [-3.106, 0.0, -0.294], [-4.659, 2.69, -0.294], [0.0, 0.0, -0.294], [-1.553, 2.69, -0.294], [-3.106, 5.38, -0.294], [-6.212, -3.586, 0.294], [-1.553, 4.483, 0.294], [-4.659, -0.897, 0.294], [-6.212, 1.793, 0.294], [-1.553, -0.897, 0.294], [-3.106, 1.793, 0.294], [-4.659, 4.483, 0.294], [-6.212, -3.586, 2.193], [-1.553, 4.483, 2.193], [-4.659, -0.897, 2.193], [-6.212, 1.793, 2.193], [-1.553, -0.897, 2.193], [-3.106, 1.793, 2.193], [-4.659, 4.483, 2.193], [-4.659, -2.69, 2.781], [-6.212, 0.0, 2.781], [-3.106, 0.0, 2.781], [-4.659, 2.69, 2.781], [0.0, 0.0, 2.781], [-1.553, 2.69, 2.781], [-3.106, 5.38, 2.781], [-4.655, -2.689, 4.682], [-6.208, 0.001, 4.684], [-3.106, 0.005, 4.687], [-4.658, 2.689, 4.682], [-0.0, -0.004, 4.688], [-1.558, 2.688, 4.691], [-3.11, 5.383, 4.691], [-6.207, -3.586, 5.255], [-1.551, 4.487, 5.256], [-4.654, -0.897, 5.266], [-6.206, 1.795, 5.265], [-1.559, -0.891, 5.271], [-3.115, 1.793, 5.277], [-4.662, 4.476, 5.268], [-6.2, -3.582, 7.153], [-1.547, 4.49, 7.156], [-4.648, -0.896, 7.176], [-6.2, 1.799, 7.176], [-4.664, 4.466, 7.181], [-1.567, -0.885, 7.192], [-3.123, 1.794, 7.21], [-1.539, 2.692, 7.704], [-3.111, 5.372, 7.723], [-7.755, 2.698, 7.728], [-6.202, 0.004, 7.74], [-4.653, -2.686, 7.756], [-3.122, 0.002, 7.783], [-4.673, 2.693, 7.796], [-1.524, 2.683, 9.594], [-3.112, 5.362, 9.616], [-7.755, 2.695, 9.623], [-6.203, 0.01, 9.631], [-4.641, -2.674, 9.661], [-3.125, 0.01, 9.772], [-4.671, 2.699, 9.807], [-1.54, 4.463, 10.183], [-1.516, -0.905, 10.188], [-3.041, 1.85, 10.233], [-6.204, -3.593, 10.264], [-6.284, 1.754, 10.344], [-4.647, 4.545, 10.359], [-4.722, -0.907, 10.396], [-4.651, 2.413, 12.087], [-3.111, 0.425, 12.148], [-4.692, -3.906, 12.341], [-6.228, -2.11, 12.357], [-1.51, 5.095, 12.452], [-1.579, -1.33, 12.471], [-2.328, 2.806, 12.802], [-5.435, 0.111, 12.806], [-0.791, 1.002, 12.841], [-6.993, 1.906, 12.862], [-3.908, -1.714, 12.87], [-3.887, 4.581, 12.876], [-3.888, 1.45, 14.157], [-5.437, 3.217, 14.267], [-2.333, -0.304, 14.319], [-5.441, -3.026, 14.344], [-7.01, -1.257, 14.376], [-2.334, 5.92, 14.442], [-1.567, 1.898, 14.934], [-4.665, -0.779, 14.934], [-6.212, 1.003, 14.939], [-6.219, -5.269, 14.948], [-3.118, 3.669, 14.946], [-3.112, -2.589, 14.955], [-6.209, -2.149, 16.404], [-3.126, 0.571, 16.355], [-1.548, 5.023, 16.421], [-4.663, 2.344, 16.344], [-1.57, -1.224, 16.402], [-4.658, -3.942, 16.377], [-5.434, 0.112, 17.029], [-2.341, 2.787, 17.031], [-6.987, 1.9, 17.036], [-3.891, 4.581, 17.034], [-0.782, 1.004, 17.033], [-3.892, -1.686, 17.028], [-6.988, -1.249, 18.471], [-3.895, 1.461, 18.463], [-2.335, 5.934, 18.458], [-5.437, 3.24, 18.481], [-2.344, -0.329, 18.449], [-5.433, -3.044, 18.481], [-6.197, 1.001, 19.117], [-3.121, 3.684, 19.114], [-6.205, -5.266, 19.116], [-3.127, -2.583, 19.104], [-1.561, 1.902, 19.124], [-4.666, -0.788, 19.11]]}, "structure_relaxed_in_r2scan": {"lattice_angstrom": [[-1.553, 8.069, 0.0], [-6.212, -5.38, 0.0], [0.713, 3.151, 35.984]], "species": ["Co", "Co", "Co", "Co", "Co", "Co", "Co", "Co", "Co", "Co", "Co", "Co", "Co", "Co", "Co", "Co", "Co", "Co", "Co", "Co", "Co", "Co", "Co", "Co", "N", "N", "N", "N", "N", "N", "N", "Al", "Al", "Al", "Al", "Al", "Al", "Al", "N", "N", "N", "N", "N", "N", "N", "Al", "Al", "Al", "Al", "Al", "Al", "Al", "N", "N", "N", "N", "N", "N", "N", "Al", "Al", "Al", "Al", "Al", "Al", "Al", "N", "N", "N", "N", "N", "N", "N", "Al", "Al", "Al", "Al", "Al", "Al", "Al", "N", "N", "N", "N", "N", "N", "N", "Al", "Al", "Al", "Al", "Al", "Al", "Al", "N", "N", "N", "N", "N", "N", "N", "Al", "Al", "Al", "Al", "Al", "Al", "Al", "N", "N", "N", "N", "N", "N", "N", "Al", "Al", "Al", "Al", "Al", "Al", "Al", "N", "N", "N", "N", "N", "N", "N", "Al", "Al", "Al", "Al", "Al", "Al", "Al", "N", "N", "N", "N", "N", "N", "N", "Al", "Al", "Al", "Al", "Al", "Al", "Al", "Co", "Co", "Co", "Co", "Co", "Co", "Co", "Co", "Co", "Co", "Co", "Co", "Co", "Co", "Co", "Co", "Co", "Co", "Co", "Co", "Co", "Co", "Co", "Co", "Co", "Co", "Co", "Co", "Co", "Co", "Co", "Co", "Co", "Co", "Co", "Co", "Co", "Co", "Co", "Co", "Co", "Co", "Co", "Co", "Co", "Co", "Co", "Co"], "cartesian_positions_angstrom": [[-3.882, 3.663, -14.976], [-2.334, 1.856, -14.965], [-3.914, -2.609, -14.982], [-0.777, 0.052, -14.932], [-6.999, 0.968, -14.846], [-5.46, -0.798, -14.887], [-4.715, 1.395, -14.156], [-3.062, 5.973, -14.112], [-1.489, 4.156, -14.135], [-6.252, 3.182, -14.134], [-3.14, -0.395, -14.143], [-6.237, -3.086, -14.104], [-4.665, 4.592, -12.941], [-3.074, 2.765, -12.903], [-1.556, 0.904, -12.843], [-4.74, -1.734, -12.791], [-1.494, 7.339, -12.527], [-6.24, 0.092, -12.431], [-2.44, 5.009, -12.101], [-3.83, 0.513, -12.106], [-5.174, 2.469, -12.016], [-0.946, 3.104, -11.975], [-2.477, -1.371, -11.895], [-5.303, -3.909, -11.942], [-4.691, -2.729, -10.268], [-7.725, 2.725, -10.279], [-3.096, -0.031, -10.297], [-3.114, 5.438, -10.262], [-6.217, 0.004, -10.253], [-4.675, 2.671, -10.171], [-1.536, 2.714, -10.15], [-4.667, 4.486, -9.705], [-4.692, -0.928, -9.715], [-3.091, 1.797, -9.698], [-1.489, -0.837, -9.641], [-6.236, 1.77, -9.645], [-1.543, 4.514, -9.642], [-6.227, -3.588, -9.592], [-4.653, 4.491, -7.782], [-4.658, -0.904, -7.79], [-3.104, 1.784, -7.779], [-1.546, -0.881, -7.758], [-6.222, 1.789, -7.742], [-1.559, 4.496, -7.746], [-6.21, -3.59, -7.714], [-4.657, 2.691, -7.196], [-3.114, 0.001, -7.182], [-3.112, 5.388, -7.172], [-1.562, 2.693, -7.174], [-6.205, -0.003, -7.171], [-4.648, -2.688, -7.174], [-7.759, 2.689, -7.142], [-4.655, -2.688, -5.272], [-6.207, -0.004, -5.271], [-3.108, 0.001, -5.278], [-4.658, 2.692, -5.283], [-0.001, -0.002, -5.254], [-1.556, 2.693, -5.271], [-3.109, 5.384, -5.273], [-6.212, -3.582, -4.683], [-1.554, 4.486, -4.684], [-4.656, -0.897, -4.679], [-6.207, 1.791, -4.683], [-1.557, -0.895, -4.678], [-3.107, 1.796, -4.685], [-4.658, 4.482, -4.683], [-6.212, -3.586, -2.781], [-1.553, 4.483, -2.781], [-4.659, -0.897, -2.781], [-6.212, 1.793, -2.781], [-1.553, -0.897, -2.781], [-3.106, 1.793, -2.781], [-4.659, 4.483, -2.781], [-4.659, -2.69, -2.193], [-6.212, 0.0, -2.193], [-3.106, 0.0, -2.193], [-4.659, 2.69, -2.193], [0.0, 0.0, -2.193], [-1.553, 2.69, -2.193], [-3.106, 5.38, -2.193], [-4.659, -2.69, -0.294], [-6.212, 0.0, -0.294], [-3.106, 0.0, -0.294], [-4.659, 2.69, -0.294], [0.0, 0.0, -0.294], [-1.553, 2.69, -0.294], [-3.106, 5.38, -0.294], [-6.212, -3.586, 0.294], [-1.553, 4.483, 0.294], [-4.659, -0.897, 0.294], [-6.212, 1.793, 0.294], [-1.553, -0.897, 0.294], [-3.106, 1.793, 0.294], [-4.659, 4.483, 0.294], [-6.212, -3.586, 2.193], [-1.553, 4.483, 2.193], [-4.659, -0.897, 2.193], [-6.212, 1.793, 2.193], [-1.553, -0.897, 2.193], [-3.106, 1.793, 2.193], [-4.659, 4.483, 2.193], [-4.659, -2.69, 2.781], [-6.212, 0.0, 2.781], [-3.106, 0.0, 2.781], [-4.659, 2.69, 2.781], [0.0, 0.0, 2.781], [-1.553, 2.69, 2.781], [-3.106, 5.38, 2.781], [-4.657, -2.69, 4.678], [-6.211, 0.002, 4.68], [-3.106, 0.0, 4.682], [-4.658, 2.689, 4.678], [-0.0, -0.0, 4.682], [-1.553, 2.69, 4.684], [-3.106, 5.38, 4.684], [-6.208, -3.586, 5.272], [-1.55, 4.485, 5.272], [-4.659, -0.898, 5.27], [-6.21, 1.794, 5.272], [-1.554, -0.895, 5.275], [-3.108, 1.793, 5.272], [-4.66, 4.481, 5.27], [-6.204, -3.585, 7.171], [-1.548, 4.485, 7.173], [-4.658, -0.897, 7.167], [-6.207, 1.796, 7.172], [-4.662, 4.479, 7.169], [-1.556, -0.894, 7.18], [-3.111, 1.795, 7.177], [-1.548, 2.686, 7.748], [-3.11, 5.373, 7.755], [-7.758, 2.691, 7.761], [-6.203, 0.005, 7.767], [-4.652, -2.684, 7.771], [-3.116, -0.0, 7.764], [-4.663, 2.694, 7.775], [-1.547, 2.674, 9.646], [-3.111, 5.363, 9.652], [-7.761, 2.692, 9.661], [-6.205, 0.011, 9.665], [-4.644, -2.672, 9.675], [-3.122, -0.002, 9.676], [-4.662, 2.699, 9.694], [-1.541, 4.464, 10.238], [-1.55, -0.898, 10.231], [-3.098, 1.804, 10.263], [-6.201, -3.589, 10.286], [-6.235, 1.788, 10.338], [-4.656, 4.496, 10.34], [-4.677, -0.889, 10.362], [-4.732, 2.339, 12.402], [-3.097, 0.51, 12.458], [-4.729, -3.916, 12.503], [-6.29, -2.127, 12.518], [-1.591, 5.054, 12.63], [-1.586, -1.29, 12.642], [-2.378, 2.795, 12.983], [-5.442, 0.108, 12.949], [-0.809, 0.998, 13.035], [-7.007, 1.901, 13.04], [-3.931, -1.7, 13.011], [-3.936, 4.578, 13.022], [-3.958, 1.424, 14.501], [-5.495, 3.209, 14.544], [-2.415, -0.37, 14.608], [-5.499, -3.07, 14.591], [-7.054, -1.289, 14.618], [-2.406, 5.895, 14.691], [-1.609, 1.874, 15.288], [-4.715, -0.8, 15.291], [-6.263, 0.99, 15.278], [-6.267, -5.294, 15.311], [-3.148, 3.668, 15.301], [-3.162, -2.605, 15.298], [-6.28, -2.18, 16.726], [-3.196, 0.533, 16.703], [-1.618, 5.0, 16.741], [-4.74, 2.312, 16.69], [-1.638, -1.269, 16.738], [-4.733, -3.972, 16.719], [-5.499, 0.082, 17.484], [-2.387, 2.775, 17.482], [-7.038, 1.882, 17.492], [-3.947, 4.561, 17.489], [-0.838, 0.98, 17.486], [-3.949, -1.709, 17.486], [-7.054, -1.281, 18.872], [-3.975, 1.436, 18.859], [-2.4, 5.904, 18.869], [-5.513, 3.217, 18.911], [-2.417, -0.364, 18.856], [-5.5, -3.075, 18.892], [-6.279, 0.975, 19.677], [-3.167, 3.668, 19.664], [-6.275, -5.291, 19.668], [-3.168, -2.598, 19.664], [-1.625, 1.871, 19.646], [-4.725, -0.811, 19.667]]}}, {"contact_face": "(10-10)", "contact_strains_percent": [0.9, -4.7], "area_angstrom2": 66.8, "formula": "Al72Co84N72", "electron_barrier_eV": 2.77, "hole_barrier_eV": 2.84, "interface_energy_J_per_m2": 2.7, "rough_electron_barrier_at_the_opposite_face_eV": 2.95, "k_mesh": [4, 4, 1], "largest_force_eV_per_angstrom": 0.109, "relaxation_settled": true, "thickest_mixed_layer_angstrom": 0.0, "contact_atoms": 84, "contact_atoms_over_3.6_angstrom_from_the_semiconductors": 56, "structure_from_the_learned_potential": {"lattice_angstrom": [[-1.553, 8.069, 0.0], [-7.765, -2.69, 0.0], [-0.85, 3.202, 35.246]], "species": ["Co", "Co", "Co", "Co", "Co", "Co", "Co", "Co", "Co", "Co", "Co", "Co", "Co", "Co", "Co", "Co", "Co", "Co", "Co", "Co", "Co", "Co", "Co", "Co", "Co", "Co", "Co", "Co", "N", "N", "N", "N", "N", "N", "N", "N", "Al", "Al", "Al", "Al", "Al", "Al", "Al", "Al", "N", "N", "N", "N", "N", "N", "N", "N", "Al", "Al", "Al", "Al", "Al", "Al", "Al", "Al", "N", "N", "N", "N", "N", "N", "N", "N", "Al", "Al", "Al", "Al", "Al", "Al", "Al", "Al", "N", "N", "N", "N", "N", "N", "N", "N", "Al", "Al", "Al", "Al", "Al", "Al", "Al", "Al", "N", "N", "N", "N", "N", "N", "N", "N", "Al", "Al", "Al", "Al", "Al", "Al", "Al", "Al", "N", "N", "N", "N", "N", "N", "N", "N", "Al", "Al", "Al", "Al", "Al", "Al", "Al", "Al", "N", "N", "N", "N", "N", "N", "N", "N", "Al", "Al", "Al", "Al", "Al", "Al", "Al", "Al", "N", "N", "N", "N", "N", "N", "N", "N", "Al", "Al", "Al", "Al", "Al", "Al", "Al", "Al", "N", "N", "N", "N", "N", "N", "N", "N", "Al", "Al", "Al", "Al", "Al", "Al", "Al", "Al", "Co", "Co", "Co", "Co", "Co", "Co", "Co", "Co", "Co", "Co", "Co", "Co", "Co", "Co", "Co", "Co", "Co", "Co", "Co", "Co", "Co", "Co", "Co", "Co", "Co", "Co", "Co", "Co", "Co", "Co", "Co", "Co", "Co", "Co", "Co", "Co", "Co", "Co", "Co", "Co", "Co", "Co", "Co", "Co", "Co", "Co", "Co", "Co", "Co", "Co", "Co", "Co", "Co", "Co", "Co", "Co"], "cartesian_positions_angstrom": [[-3.898, 3.244, -14.704], [-2.326, 1.335, -14.708], [-5.469, 5.185, -14.676], [-2.322, 7.511, -14.685], [-8.531, 2.888, -14.662], [-6.99, 0.953, -14.567], [-5.444, -0.967, -14.556], [-3.116, 5.386, -14.06], [-1.525, 3.481, -13.993], [-3.143, -0.792, -13.974], [-4.696, 1.121, -13.955], [-6.244, 3.052, -13.95], [-7.732, -1.131, -13.927], [-7.742, 4.999, -13.92], [-4.692, 4.263, -12.7], [-3.088, 2.295, -12.702], [-1.555, 0.377, -12.667], [-1.55, 6.504, -12.653], [-6.221, 6.109, -12.353], [-7.787, 1.959, -12.355], [-6.216, 0.0, -12.222], [-2.451, 4.428, -12.032], [-3.826, 6.308, -11.998], [-3.748, 0.192, -11.954], [-5.235, 2.203, -11.949], [-0.94, 2.518, -11.935], [-7.167, -2.205, -11.884], [-6.933, 4.002, -11.779], [-6.252, 5.336, -10.384], [-7.705, 2.718, -10.361], [-3.104, 5.379, -10.345], [-6.23, -0.008, -10.228], [-4.674, 2.651, -10.163], [-3.131, -0.017, -10.162], [-1.519, 2.697, -10.128], [-7.744, -2.656, -10.109], [-4.666, 4.46, -9.749], [-4.7, -0.924, -9.703], [-1.507, 4.514, -9.7], [-3.089, 7.2, -9.686], [-3.094, 1.795, -9.671], [-6.218, 1.759, -9.638], [-7.799, 4.492, -9.596], [-7.746, -0.881, -9.577], [-4.661, 4.494, -7.83], [-1.547, 4.511, -7.804], [-4.671, -0.922, -7.791], [-3.104, 7.166, -7.789], [-3.104, 1.798, -7.763], [-6.229, 1.782, -7.751], [-7.751, 4.466, -7.741], [-7.757, -0.891, -7.701], [-4.662, 2.695, -7.196], [-3.113, -0.004, -7.196], [-3.113, 5.382, -7.189], [-1.559, 2.702, -7.174], [-6.197, 5.374, -7.162], [-0.006, -0.004, -7.158], [-6.201, -0.007, -7.145], [-7.765, 2.679, -7.14], [-6.203, -0.001, -5.26], [-7.768, 2.686, -5.262], [-3.107, -0.004, -5.29], [-4.661, 2.695, -5.29], [-6.207, 5.376, -5.275], [-0.002, -0.007, -5.27], [-1.556, 2.698, -5.276], [-3.109, 5.376, -5.291], [-7.767, -0.896, -4.681], [-1.559, 4.483, -4.672], [-4.653, -0.899, -4.673], [-6.207, 1.794, -4.674], [-7.765, 4.482, -4.673], [-3.11, 7.17, -4.68], [-3.108, 1.793, -4.688], [-4.657, 4.479, -4.676], [-7.765, -0.897, -2.781], [-1.553, 4.483, -2.781], [-4.659, -0.897, -2.781], [-6.212, 1.793, -2.781], [-7.765, 4.483, -2.781], [-3.106, 7.173, -2.781], [-3.106, 1.793, -2.781], [-4.659, 4.483, -2.781], [-6.212, 0.0, -2.193], [-7.765, 2.69, -2.193], [-3.106, 0.0, -2.193], [-4.659, 2.69, -2.193], [-6.212, 5.38, -2.193], [0.0, 0.0, -2.193], [-1.553, 2.69, -2.193], [-3.106, 5.38, -2.193], [-6.212, 0.0, -0.294], [-7.765, 2.69, -0.294], [-3.106, 0.0, -0.294], [-4.659, 2.69, -0.294], [-6.212, 5.38, -0.294], [0.0, 0.0, -0.294], [-1.553, 2.69, -0.294], [-3.106, 5.38, -0.294], [-7.765, -0.897, 0.294], [-1.553, 4.483, 0.294], [-4.659, -0.897, 0.294], [-6.212, 1.793, 0.294], [-7.765, 4.483, 0.294], [-3.106, 7.173, 0.294], [-3.106, 1.793, 0.294], [-4.659, 4.483, 0.294], [-7.765, -0.897, 2.193], [-1.553, 4.483, 2.193], [-4.659, -0.897, 2.193], [-6.212, 1.793, 2.193], [-7.765, 4.483, 2.193], [-3.106, 7.173, 2.193], [-3.106, 1.793, 2.193], [-4.659, 4.483, 2.193], [-6.212, 0.0, 2.781], [-7.765, 2.69, 2.781], [-3.106, 0.0, 2.781], [-4.659, 2.69, 2.781], [-6.212, 5.38, 2.781], [0.0, 0.0, 2.781], [-1.553, 2.69, 2.781], [-3.106, 5.38, 2.781], [-6.218, -0.003, 4.69], [-7.772, 2.69, 4.692], [-3.1, 0.001, 4.685], [-4.654, 2.689, 4.684], [-6.212, 5.376, 4.684], [-0.004, 0.004, 4.688], [-1.553, 2.692, 4.685], [-3.103, 5.38, 4.683], [-7.776, -0.896, 5.276], [-1.561, 4.478, 5.277], [-4.654, -0.896, 5.252], [-6.21, 1.797, 5.254], [-7.771, 4.488, 5.264], [-3.103, 7.168, 5.273], [-3.1, 1.794, 5.269], [-4.652, 4.485, 5.262], [-4.647, -0.895, 7.148], [-6.207, 1.799, 7.155], [-4.647, 4.489, 7.166], [-7.776, 4.494, 7.176], [-3.1, 7.161, 7.187], [-3.093, 1.798, 7.183], [-1.566, 4.47, 7.201], [-7.786, -0.891, 7.206], [-6.199, -0.001, 7.701], [-7.768, 2.688, 7.718], [-6.202, 5.383, 7.717], [-4.65, 2.698, 7.735], [-3.097, 0.001, 7.748], [-0.014, 0.0, 7.771], [-3.11, 5.379, 7.795], [-1.57, 2.693, 7.804], [-6.185, -0.013, 9.591], [-7.761, 2.683, 9.608], [-6.204, 5.376, 9.612], [-4.656, 2.701, 9.63], [-3.09, 0.008, 9.64], [-0.014, 0.01, 9.716], [-3.103, 5.389, 9.741], [-1.57, 2.704, 9.835], [-6.196, 1.772, 10.171], [-7.736, 4.483, 10.198], [-4.638, -0.917, 10.238], [-7.7, -0.856, 10.236], [-4.705, 4.467, 10.315], [-1.51, 4.556, 10.352], [-3.2, 1.75, 10.37], [-3.141, 7.196, 10.404], [-1.593, 2.625, 12.051], [-7.846, -2.08, 12.276], [-3.174, 4.583, 12.294], [-4.764, 6.462, 12.369], [-4.738, 0.343, 12.369], [-6.274, 2.263, 12.47], [-7.865, 4.107, 12.502], [-2.424, 0.516, 12.839], [-7.055, 0.114, 12.853], [-3.947, 2.434, 12.869], [-5.528, -1.797, 12.892], [-8.601, 2.02, 12.902], [-5.521, 4.357, 12.918], [-2.43, 6.647, 12.936], [-0.859, 1.663, 14.218], [-2.396, 3.566, 14.259], [-3.971, -0.632, 14.349], [-3.961, 5.497, 14.364], [-5.521, 1.275, 14.387], [-8.629, 5.134, 14.392], [-7.062, 3.19, 14.46], [-6.303, -0.832, 14.998], [-3.182, 1.478, 14.978], [-4.729, 3.388, 14.995], [-1.644, -0.434, 14.988], [-1.624, 5.676, 14.998], [-6.3, 5.324, 15.009], [-7.838, 1.057, 14.999], [-6.284, 2.229, 16.451], [-7.853, 4.163, 16.451], [-3.174, 4.532, 16.398], [-7.857, -1.98, 16.415], [-4.743, 6.471, 16.415], [-1.626, 2.613, 16.38], [-4.738, 0.317, 16.424], [-5.518, 4.354, 17.096], [-5.522, -1.793, 17.103], [-2.41, 6.654, 17.078], [-7.069, 0.121, 17.105], [-2.411, 0.515, 17.078], [-8.61, 2.031, 17.095], [-3.956, 2.43, 17.083], [-7.066, 3.195, 18.53], [-8.628, 5.124, 18.516], [-3.956, 5.495, 18.487], [-0.863, 1.671, 18.504], [-3.962, -0.647, 18.503], [-2.403, 3.583, 18.489], [-5.513, 1.276, 18.518], [-6.315, 5.306, 19.189], [-6.296, -0.835, 19.188], [-1.624, -0.456, 19.164], [-7.816, 1.089, 19.21], [-3.198, 1.48, 19.171], [-1.605, 5.694, 19.177], [-4.758, 3.388, 19.175]]}, "structure_relaxed_in_r2scan": {"lattice_angstrom": [[-1.553, 8.069, 0.0], [-7.765, -2.69, 0.0], [-0.85, 3.238, 36.095]], "species": ["Co", "Co", "Co", "Co", "Co", "Co", "Co", "Co", "Co", "Co", "Co", "Co", "Co", "Co", "Co", "Co", "Co", "Co", "Co", "Co", "Co", "Co", "Co", "Co", "Co", "Co", "Co", "Co", "N", "N", "N", "N", "N", "N", "N", "N", "Al", "Al", "Al", "Al", "Al", "Al", "Al", "Al", "N", "N", "N", "N", "N", "N", "N", "N", "Al", "Al", "Al", "Al", "Al", "Al", "Al", "Al", "N", "N", "N", "N", "N", "N", "N", "N", "Al", "Al", "Al", "Al", "Al", "Al", "Al", "Al", "N", "N", "N", "N", "N", "N", "N", "N", "Al", "Al", "Al", "Al", "Al", "Al", "Al", "Al", "N", "N", "N", "N", "N", "N", "N", "N", "Al", "Al", "Al", "Al", "Al", "Al", "Al", "Al", "N", "N", "N", "N", "N", "N", "N", "N", "Al", "Al", "Al", "Al", "Al", "Al", "Al", "Al", "N", "N", "N", "N", "N", "N", "N", "N", "Al", "Al", "Al", "Al", "Al", "Al", "Al", "Al", "N", "N", "N", "N", "N", "N", "N", "N", "Al", "Al", "Al", "Al", "Al", "Al", "Al", "Al", "N", "N", "N", "N", "N", "N", "N", "N", "Al", "Al", "Al", "Al", "Al", "Al", "Al", "Al", "Co", "Co", "Co", "Co", "Co", "Co", "Co", "Co", "Co", "Co", "Co", "Co", "Co", "Co", "Co", "Co", "Co", "Co", "Co", "Co", "Co", "Co", "Co", "Co", "Co", "Co", "Co", "Co", "Co", "Co", "Co", "Co", "Co", "Co", "Co", "Co", "Co", "Co", "Co", "Co", "Co", "Co", "Co", "Co", "Co", "Co", "Co", "Co", "Co", "Co", "Co", "Co", "Co", "Co", "Co", "Co"], "cartesian_positions_angstrom": [[-3.864, 3.229, -15.025], [-2.295, 1.301, -15.016], [-5.453, 5.176, -14.984], [-2.293, 7.473, -14.995], [-8.498, 2.85, -14.97], [-6.955, 0.924, -14.934], [-5.437, -0.991, -14.92], [-3.085, 5.359, -14.239], [-1.486, 3.463, -14.204], [-3.129, -0.818, -14.187], [-4.69, 1.093, -14.204], [-6.222, 3.022, -14.168], [-7.699, -1.148, -14.152], [-7.741, 4.966, -14.134], [-4.661, 4.242, -12.944], [-3.047, 2.275, -12.982], [-1.516, 0.302, -12.906], [-1.535, 6.432, -12.844], [-6.225, 6.11, -12.682], [-7.725, 1.908, -12.669], [-6.187, 0.005, -12.536], [-2.47, 4.353, -12.004], [-3.845, 6.27, -11.983], [-3.722, 0.217, -12.091], [-5.13, 2.19, -11.988], [-0.881, 2.45, -12.081], [-7.147, -2.215, -11.946], [-6.934, 3.983, -11.975], [-6.238, 5.343, -10.294], [-7.733, 2.737, -10.249], [-3.096, 5.387, -10.283], [-6.219, 0.004, -10.266], [-4.684, 2.654, -10.173], [-3.1, -0.048, -10.256], [-1.547, 2.747, -10.244], [-7.734, -2.649, -10.135], [-4.68, 4.466, -9.707], [-4.696, -0.932, -9.714], [-1.497, 4.539, -9.645], [-3.067, 7.201, -9.65], [-3.093, 1.787, -9.715], [-6.251, 1.767, -9.636], [-7.764, 4.49, -9.592], [-7.751, -0.852, -9.627], [-4.656, 4.489, -7.786], [-1.549, 4.502, -7.756], [-4.664, -0.906, -7.784], [-3.101, 7.173, -7.759], [-3.097, 1.789, -7.79], [-6.219, 1.782, -7.735], [-7.759, 4.483, -7.708], [-7.771, -0.88, -7.734], [-4.654, 2.69, -7.199], [-3.112, -0.001, -7.193], [-3.112, 5.383, -7.174], [-1.563, 2.698, -7.173], [-6.199, 5.384, -7.167], [-0.001, 0.011, -7.162], [-6.206, -0.007, -7.161], [-7.757, 2.688, -7.145], [-6.206, -0.002, -5.261], [-7.769, 2.689, -5.255], [-3.107, 0.001, -5.284], [-4.658, 2.69, -5.285], [-6.205, 5.382, -5.267], [-0.0, 0.0, -5.264], [-1.556, 2.693, -5.272], [-3.107, 5.382, -5.273], [-7.766, -0.894, -4.682], [-1.557, 4.483, -4.677], [-4.654, -0.896, -4.679], [-6.209, 1.795, -4.683], [-7.761, 4.486, -4.681], [-3.109, 7.175, -4.684], [-3.108, 1.794, -4.687], [-4.656, 4.479, -4.683], [-7.765, -0.897, -2.781], [-1.553, 4.483, -2.781], [-4.659, -0.897, -2.781], [-6.212, 1.793, -2.781], [-7.765, 4.483, -2.781], [-3.106, 7.173, -2.781], [-3.106, 1.793, -2.781], [-4.659, 4.483, -2.781], [-6.212, 0.0, -2.193], [-7.765, 2.69, -2.193], [-3.106, 0.0, -2.193], [-4.659, 2.69, -2.193], [-6.212, 5.38, -2.193], [0.0, 0.0, -2.193], [-1.553, 2.69, -2.193], [-3.106, 5.38, -2.193], [-6.212, 0.0, -0.294], [-7.765, 2.69, -0.294], [-3.106, 0.0, -0.294], [-4.659, 2.69, -0.294], [-6.212, 5.38, -0.294], [0.0, 0.0, -0.294], [-1.553, 2.69, -0.294], [-3.106, 5.38, -0.294], [-7.765, -0.897, 0.294], [-1.553, 4.483, 0.294], [-4.659, -0.897, 0.294], [-6.212, 1.793, 0.294], [-7.765, 4.483, 0.294], [-3.106, 7.173, 0.294], [-3.106, 1.793, 0.294], [-4.659, 4.483, 0.294], [-7.765, -0.897, 2.193], [-1.553, 4.483, 2.193], [-4.659, -0.897, 2.193], [-6.212, 1.793, 2.193], [-7.765, 4.483, 2.193], [-3.106, 7.173, 2.193], [-3.106, 1.793, 2.193], [-4.659, 4.483, 2.193], [-6.212, 0.0, 2.781], [-7.765, 2.69, 2.781], [-3.106, 0.0, 2.781], [-4.659, 2.69, 2.781], [-6.212, 5.38, 2.781], [0.0, 0.0, 2.781], [-1.553, 2.69, 2.781], [-3.106, 5.38, 2.781], [-6.215, -0.002, 4.684], [-7.767, 2.689, 4.684], [-3.105, 0.001, 4.681], [-4.657, 2.689, 4.681], [-6.212, 5.378, 4.681], [-0.0, 0.002, 4.683], [-1.553, 2.69, 4.681], [-3.104, 5.378, 4.68], [-7.77, -0.896, 5.276], [-1.556, 4.479, 5.275], [-4.657, -0.897, 5.265], [-6.211, 1.794, 5.267], [-7.766, 4.484, 5.27], [-3.106, 7.17, 5.268], [-3.103, 1.794, 5.272], [-4.657, 4.483, 5.269], [-4.652, -0.898, 7.162], [-6.209, 1.794, 7.165], [-4.654, 4.487, 7.167], [-7.768, 4.485, 7.173], [-3.106, 7.166, 7.166], [-3.102, 1.798, 7.174], [-1.559, 4.474, 7.181], [-7.776, -0.896, 7.187], [-6.205, -0.003, 7.74], [-7.768, 2.685, 7.75], [-6.206, 5.379, 7.753], [-4.656, 2.696, 7.758], [-3.099, 0.003, 7.756], [-0.01, -0.007, 7.761], [-3.107, 5.38, 7.775], [-1.564, 2.69, 7.791], [-6.2, -0.015, 9.633], [-7.767, 2.677, 9.645], [-6.209, 5.378, 9.651], [-4.664, 2.705, 9.65], [-3.092, 0.014, 9.647], [-0.015, -0.01, 9.672], [-3.101, 5.391, 9.685], [-1.568, 2.692, 9.738], [-6.2, 1.774, 10.24], [-7.757, 4.482, 10.243], [-4.634, -0.905, 10.269], [-7.739, -0.893, 10.243], [-4.674, 4.485, 10.322], [-1.545, 4.516, 10.315], [-3.169, 1.777, 10.343], [-3.126, 7.18, 10.35], [-1.55, 2.646, 12.139], [-7.758, -2.06, 12.461], [-3.193, 4.6, 12.46], [-4.746, 6.518, 12.489], [-4.766, 0.36, 12.486], [-6.251, 2.26, 12.652], [-7.806, 4.106, 12.657], [-2.376, 0.57, 13.044], [-7.063, 0.096, 13.074], [-3.883, 2.448, 13.02], [-5.49, -1.775, 13.116], [-8.609, 1.997, 13.082], [-5.477, 4.384, 13.084], [-2.414, 6.671, 13.131], [-0.846, 1.688, 14.508], [-2.372, 3.576, 14.524], [-3.929, -0.627, 14.601], [-3.945, 5.517, 14.608], [-5.472, 1.287, 14.642], [-8.616, 5.135, 14.637], [-7.049, 3.212, 14.734], [-6.264, -0.826, 15.323], [-3.159, 1.484, 15.317], [-4.706, 3.403, 15.313], [-1.609, -0.432, 15.318], [-1.614, 5.69, 15.324], [-6.267, 5.331, 15.333], [-7.808, 1.085, 15.318], [-6.257, 2.246, 16.795], [-7.831, 4.18, 16.8], [-3.158, 4.548, 16.748], [-7.833, -1.962, 16.755], [-4.714, 6.472, 16.762], [-1.604, 2.641, 16.734], [-4.708, 0.319, 16.769], [-5.495, 4.366, 17.516], [-5.497, -1.783, 17.516], [-2.383, 6.668, 17.505], [-7.037, 0.137, 17.513], [-2.386, 0.526, 17.505], [-8.586, 2.053, 17.514], [-3.936, 2.441, 17.506], [-7.043, 3.209, 18.968], [-8.602, 5.13, 18.952], [-3.933, 5.51, 18.915], [-0.832, 1.677, 18.927], [-3.938, -0.631, 18.928], [-2.382, 3.593, 18.915], [-5.487, 1.292, 18.948], [-6.274, 5.327, 19.704], [-6.27, -0.822, 19.709], [-1.603, -0.438, 19.689], [-7.813, 1.095, 19.718], [-3.163, 1.484, 19.698], [-1.601, 5.706, 19.71], [-4.721, 3.402, 19.713]]}}], "notes_on_the_results": {"notes": ["the learned potential has no spin; in r²SCAN the moments were started parallel, and some may have turned over; no other start was tried, though another order may lie lower, and the real crystal may be antiferromagnetic or nonmagnetic"]}, "run_times": ["structure search with the learned potential PET-MAD, 4 runs (128 to 228 atoms): 611 to 932 s each on 16 vCPUs (AMD EPYC, Intel Xeon).", "r²SCAN relaxation in our DFT code, 4 runs (128 to 228 atoms): 2,178 to 2,851 s each on 16 vCPUs (Intel Xeon).", "r²SCAN single point in our DFT code (128 atoms): 14,868 s on 16 vCPUs (Intel Xeon).", "r²SCAN single point in our DFT code, 2 runs (221 to 228 atoms): 339 to 577 s each on 60 vCPUs (AMD EPYC, Intel Xeon).", "r²SCAN single point in our DFT code (198 atoms): 619 s on 16 vCPUs (Intel Xeon).", "r²SCAN relaxation of the bulk contact, strained and unstrained, in our DFT code, 4 runs (2 atoms): 15 to 147 s each on 4 vCPUs (AMD EPYC, Intel Xeon)."]}